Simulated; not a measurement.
{"subject": "A step of wet etching: the Si–Ge bond of Si(GeH₃)(OH)₂–GeH₃, attacked in water by OH⁻, with 4 further water molecules", "context": "The cluster is a free molecule that stands for one site of SiGe, with no lattice to hold it. The etchant is met in TMAH, KOH and ammonia baths. Clusters and etchants are crossed systematically, so this needn't be a workable etch, and one step's rate isn't a film's etch rate.", "cluster_smiles": "O[Si:1](O)([GeH3])[GeH3:2]", "etchant_smiles": "[OH-:3]", "numbered_atoms": "1 is the centre, 2 leaves it, and 3 or an atom like it attacks. Protons on N, O, S and halogens are free to move, so the names are of the starting forms.", "total_charge": -1, "method": {"search": "A learned potential (OrbMol-v2), with a correction for the solvent that we fitted to DFT, searched at random for the complexes, intermediates and saddles, with protons passing directly or by way of the other molecules. It kept only paths on which the named etchant breaks the named bond, though a water may bind the centre too, and which leave the cluster's other bonds whole. So an attack by another of the molecules, on another bond or on a capping group may be faster. Most of that search ran on a quicker network that we taught to copy the potential, which then refined the lowest. All structures are closed shells, so no path by way of radicals, or of the solid's own electrons and holes, was searched.", "structures_and_vibrations": "B3LYP-D4 in PySCF, in a C-PCM continuum of water with SMD's radii (but at least 2 Å for metals), then converged the lowest candidates, followed each saddle downhill to both its ends by relaxations in short steps, and gave the vibrations, by differences of its forces. Its basis is def2-SVP on H to F, and def2-TZVP on heavier atoms without the main groups' f functions, with diffuse functions on N, chalcogens and halogens. Every structure, vibration and energy here is from DFT or beyond. ", "energies": "Final energies are single points by PySCF, in the def2-TZVPD basis with density fitting, in SMD's continuum of water at 25 °C, with SMD18's radii for Br and I and at least 2 Å for each metal. Elements past Kr have def2's scalar-relativistic core potentials, and there is no other relativity, no spin–orbit coupling and no counterpoise correction. The second continuum is C-PCM, with 1.2 times the van der Waals radii (1.32 Å for H, and at least 2.4 Å for metals) and no surface tensions. The values in a vacuum are on the same structures. There most ions with two or more negative charges don't bind their last electrons, which only the basis holds in. CCSD(T) is a composite estimate of its basis limit in a vacuum, with ωB97M-V's solvation energy added: Hartree–Fock in quadruple zeta, MP2's correlation extrapolated from triple and quadruple zeta (both by PySCF), and Psi4's DLPNO-CCSD(T) less its local MP2 in triple zeta, with its normal cut-offs, but for a tight one on pairs and looser ones on triples. The bases are jun-cc-pV(n+d)Z for H, B to F and Al to Cl, cc-pwCVnZ for the d block, and aug-cc-pwCVnZ less its highest diffuse shell for the heavier p block, with core potentials from Cu on. The d block's outer cores and the heavier p block's d shells are correlated, and other cores are frozen. On 14 small reactions of ours, the local approximation was 0.014 eV (0.6% of their mean size) from canonical CCSD(T) on average, and at most 0.04 eV (3%), and bound every complex a little too weakly.", "charges_and_bond_orders": "Charges, Wiberg's bond orders (both in intrinsic atomic orbitals) and frontier levels are ωB97M-V's in SMD. Atoms are numbered by their lines in that point's own structure, and angles are in degrees.", "free_energies": "A free energy adds to each method's energy the zero-point and thermal terms of a rigid rotor and harmonic oscillator, with Grimme's free-rotor entropy for soft modes, at 1 mol/L. Each state is the lowest arrangement that was found for it, with no symmetry number or entropy of conformers, so values are for one bond. Changes of conformer and of hydrogen bonds, the moves of protons away from an intermediate's centre or within the reactants' and products' complexes, and a metal's uptake of water are all taken to be fast.", "barriers_and_rates": "The barrier is the largest rise in free energy along the path, from the separate reactants, their complex, or any intermediate that is reached before that rise's top. B3LYP-D4, with estimated thermal terms, judges which minima off the path are so reached. But where such a minimum seemed deep enough to raise the barrier, and its way in lay within about 30 kJ/mol of that top, ωB97M-V at 25 °C settles it for all methods. Every method's barrier is along the path that is lowest by ωB97M-V, which needn't be its own lowest. Rates are Eyring's, with no tunnelling or recrossing. The continuum is that of pure water at 25 °C at every temperature, which is a rough stand-in for a hot or concentrated bath, and its own entropy is counted in the energy. Bringing molecules together costs a gas's entropy here, so a barrier from the separate reactants probably grows too fast with temperature, by roughly 15 kJ/mol in 100 K, and these rates give no reliable activation energy."}, "known_errors": "These calculations missed their check against measurements, in every method. On 31 measured rates of molecules in water, ωB97M-V's barriers are 13 kJ/mol (17%) off on average, which is over a hundredfold in rate. It orders 49 of 53 clearly different pairs of molecules' rates rightly, but its differences are about as far off as the measured ones are large. Against 19 etch rates of Si, Ge and their compounds, each taken as one site's barrier, it's 27 kJ/mol (30%) off, and orders only 16 of 21 clear pairs rightly, so it doesn't predict selectivities. Its 22 activation energies are 30 kJ/mol (51%) too low on average. No molecule tested an oxidation, fluoride's attack on Si, or any bond of Si or Ge but Si–O, and nothing tested HfO₂, ZrO₂, a low-k film or any III–V compound but AlN. For bonds of Ge, ωB97M-V rightly makes SiGe slower than Si in TMAH, but with a barrier 40 kJ/mol (46%) too high. That of Ge in H₂O₂ is 57 (83%) too high, which wrongly makes it slower than Si there, though it really etches far faster. Water's own path also runs in such a bath, so a barrier above water's doesn't mean that this etchant slows the step. In our own tests, three new searches in place of the one, with an earlier and less thorough way of following them up, moved 102 barriers by 4 kJ/mol (6%) on average, 13 of them by over 10, and by at most 26. Converging and vibrating the structures again in a triple-zeta basis on every atom moved 21 smaller cases' barriers by 1.2 kJ/mol (1.4%) on average, and by at most 4. The forces leave out the grid's response. Adding it, on a finer grid, moved 34 structures' free energies by 0.3 kJ/mol on average (0.4% of a typical barrier), and by at most 3.", "separate_reactants": {"about": "The zero of every level is the cluster alone at 1 mol/L, and the etchant together with its waters at 1 mol/L, each in the continuum. The etchant's waters are arranged as in a further search, for forms with fewer hydrogen bonds, whose softer vibrations lower the free energy. ", "cluster": {"centre": "Si2", "centre's_charge": 1.14, "centre's_neighbours": [{"atoms": "Si2–Ge5", "group": "GeH₃, which leaves", "length_ang": 2.399, "bond_order": 0.91, "charge": 0.15}, {"atoms": "Si2–O1", "group": "OH", "length_ang": 1.664, "bond_order": 0.75, "charge": -0.91, "hydrogen_bonds_accepted": 0, "angle_from_the_leaving_atom": 110}, {"atoms": "Si2–O3", "group": "OH", "length_ang": 1.664, "bond_order": 0.75, "charge": -0.91, "hydrogen_bonds_accepted": 0, "angle_from_the_leaving_atom": 110}, {"atoms": "Si2–Ge4", "group": "GeH₃", "length_ang": 2.386, "bond_order": 0.94, "charge": 0.19, "angle_from_the_leaving_atom": 115}], "highest_filled_eV": -9.09, "lowest_empty_eV": 0.843}, "etchant_with_its_waters": {"molecules": "OH⁻ + 4 H₂O", "highest_filled_eV": -9.997}}, "mechanism": "associative: the centre takes a new group, and the bond breaks afterwards", "lowest_path_found": [{"point": "the reactants' complex", "molecules": "Ge₂SiH₇O₂⁻ + 5 H₂O", "free_energy_at_25_C_kJ_per_mol": {"ωB97M-V": -14.2, "PBE0-D3(BJ)": -20.2, "r²SCAN-D4": -21.8, "LC-ωPBE-D3(BJ)": -10.2, "ωB97M-V in C-PCM": -21.7}, "energy_without_thermal_terms_by_ωB97M-V_kJ_per_mol": -89.3, "centre": "Si2", "centre's_charge": 1.17, "centre's_neighbours": [{"atoms": "Si2–Ge5", "group": "GeH₃, which leaves", "length_ang": 2.406, "bond_order": 0.89, "charge": 0.12}, {"atoms": "Si2–O1", "group": "O", "length_ang": 1.608, "bond_order": 0.92, "charge": -1.02, "hydrogen_bonds_accepted": 3, "angle_from_the_leaving_atom": 112}, {"atoms": "Si2–O3", "group": "OH", "length_ang": 1.666, "bond_order": 0.74, "charge": -0.94, "hydrogen_bonds_accepted": 0, "angle_from_the_leaving_atom": 105}, {"atoms": "Si2–Ge4", "group": "GeH₃", "length_ang": 2.417, "bond_order": 0.86, "charge": 0.09, "angle_from_the_leaving_atom": 108}]}, {"point": "saddle 1", "what": "Between the two ends of its descents, Si2–O8 forms.", "unstable_mode_per_cm": "156i", "that_mode_mostly_changes": ["Si2–O8"], "free_energy_at_25_C_kJ_per_mol": {"ωB97M-V": 42.3, "PBE0-D3(BJ)": 41.9, "r²SCAN-D4": 35.5, "LC-ωPBE-D3(BJ)": 51.0, "ωB97M-V in C-PCM": 28.3}, "energy_without_thermal_terms_by_ωB97M-V_kJ_per_mol": -35.2, "centre": "Si2", "centre's_charge": 1.19, "centre's_neighbours": [{"atoms": "Si2–Ge5", "group": "GeH₃, which leaves", "length_ang": 2.424, "bond_order": 0.85, "charge": 0.1}, {"atoms": "Si2–O1", "group": "OH", "length_ang": 1.649, "bond_order": 0.77, "charge": -0.93, "hydrogen_bonds_accepted": 0, "angle_from_the_leaving_atom": 99}, {"atoms": "Si2–O3", "group": "OH", "length_ang": 1.674, "bond_order": 0.73, "charge": -0.91, "hydrogen_bonds_accepted": 0, "angle_from_the_leaving_atom": 97}, {"atoms": "Si2–Ge4", "group": "GeH₃", "length_ang": 2.393, "bond_order": 0.88, "charge": 0.14, "angle_from_the_leaving_atom": 104}, {"atoms": "Si2–O8", "group": "OH", "length_ang": 2.443, "bond_order": 0.17, "charge": -0.89, "hydrogen_bonds_accepted": 2, "angle_from_the_leaving_atom": 176}]}, {"point": "intermediate 1", "what": "an adduct", "molecules": "Ge₂SiH₉O₃⁻ + 4 H₂O", "free_energy_at_25_C_kJ_per_mol": {"ωB97M-V": 7.7, "PBE0-D3(BJ)": 11.3, "r²SCAN-D4": 5.9, "LC-ωPBE-D3(BJ)": 23.3, "ωB97M-V in C-PCM": -8.0}, "energy_without_thermal_terms_by_ωB97M-V_kJ_per_mol": -72.5, "centre": "Si2", "centre's_charge": 1.32, "centre's_neighbours": [{"atoms": "Si2–Ge5", "group": "GeH₃, which leaves", "length_ang": 2.582, "bond_order": 0.67, "charge": -0.06}, {"atoms": "Si2–O1", "group": "OH", "length_ang": 1.764, "bond_order": 0.54, "charge": -0.91, "hydrogen_bonds_accepted": 1, "angle_from_the_leaving_atom": 175}, {"atoms": "Si2–O3", "group": "OH", "length_ang": 1.707, "bond_order": 0.66, "charge": -0.87, "hydrogen_bonds_accepted": 1, "angle_from_the_leaving_atom": 92}, {"atoms": "Si2–Ge4", "group": "GeH₃", "length_ang": 2.425, "bond_order": 0.84, "charge": 0.09, "angle_from_the_leaving_atom": 90}, {"atoms": "Si2–O6", "group": "OH", "length_ang": 1.702, "bond_order": 0.67, "charge": -0.88, "hydrogen_bonds_accepted": 1, "angle_from_the_leaving_atom": 85}]}, {"point": "saddle 2", "what": "Between the two ends of its descents, Si2–Ge5 breaks.", "unstable_mode_per_cm": "48i", "that_mode_mostly_changes": ["Si2–Ge5"], "free_energy_at_25_C_kJ_per_mol": {"ωB97M-V": 6.7, "PBE0-D3(BJ)": 12.1, "r²SCAN-D4": 6.4, "LC-ωPBE-D3(BJ)": 27.8, "ωB97M-V in C-PCM": -9.8}, "energy_without_thermal_terms_by_ωB97M-V_kJ_per_mol": -70.9, "note": "By ωB97M-V, with the thermal terms, it lies under a neighbouring minimum, and so is no barrier from that side.", "centre": "Si2", "centre's_charge": 1.39, "centre's_neighbours": [{"atoms": "Si2–Ge5", "group": "GeH₃, which leaves", "length_ang": 2.845, "bond_order": 0.46, "charge": -0.2}, {"atoms": "Si2–O1", "group": "OH", "length_ang": 1.73, "bond_order": 0.59, "charge": -0.92, "hydrogen_bonds_accepted": 1, "angle_from_the_leaving_atom": 175}, {"atoms": "Si2–O3", "group": "OH", "length_ang": 1.69, "bond_order": 0.68, "charge": -0.87, "hydrogen_bonds_accepted": 1, "angle_from_the_leaving_atom": 87}, {"atoms": "Si2–Ge4", "group": "GeH₃", "length_ang": 2.39, "bond_order": 0.88, "charge": 0.13, "angle_from_the_leaving_atom": 85}, {"atoms": "Si2–O6", "group": "OH", "length_ang": 1.68, "bond_order": 0.7, "charge": -0.88, "hydrogen_bonds_accepted": 1, "angle_from_the_leaving_atom": 82}]}, {"point": "intermediate 2", "what": "an intermediate with the bond broken and a new group on the centre", "molecules": "GeSiH₆O₃ + GeH₃⁻ + 4 H₂O", "free_energy_at_25_C_kJ_per_mol": {"ωB97M-V": -38.0, "PBE0-D3(BJ)": -33.0, "r²SCAN-D4": -38.4, "LC-ωPBE-D3(BJ)": -12.5, "ωB97M-V in C-PCM": -50.6}, "energy_without_thermal_terms_by_ωB97M-V_kJ_per_mol": -112.7, "centre": "Si2", "centre's_charge": 1.54, "centre's_neighbours": [{"atoms": "Si2–Ge5", "group": "GeH₃, which leaves", "length_ang": 4.217, "bond_order": 0, "charge": -0.37}, {"atoms": "Si2–O1", "group": "OH", "length_ang": 1.655, "bond_order": 0.74, "charge": -0.9, "hydrogen_bonds_accepted": 1, "angle_from_the_leaving_atom": 47}, {"atoms": "Si2–O3", "group": "OH", "length_ang": 1.633, "bond_order": 0.8, "charge": -0.93, "hydrogen_bonds_accepted": 0, "angle_from_the_leaving_atom": 85}, {"atoms": "Si2–Ge4", "group": "GeH₃", "length_ang": 2.379, "bond_order": 0.91, "charge": 0.15, "angle_from_the_leaving_atom": 153}, {"atoms": "Si2–O7", "group": "OH", "length_ang": 1.656, "bond_order": 0.72, "charge": -0.91, "hydrogen_bonds_accepted": 1, "angle_from_the_leaving_atom": 84}]}, {"point": "saddle 3", "what": "Between the two ends of its descents, H11 moves from O1 to Ge5.", "unstable_mode_per_cm": "1408i", "that_mode_mostly_changes": ["O1–H11", "Ge5–H11"], "free_energy_at_25_C_kJ_per_mol": {"ωB97M-V": -23.9, "PBE0-D3(BJ)": -24.8, "r²SCAN-D4": -37.2, "LC-ωPBE-D3(BJ)": -7.3, "ωB97M-V in C-PCM": -36.1}, "energy_without_thermal_terms_by_ωB97M-V_kJ_per_mol": -85.0, "centre": "Si2", "centre's_charge": 1.53, "centre's_neighbours": [{"atoms": "Si2–Ge5", "group": "GeH₄, which leaves", "length_ang": 4.119, "bond_order": 0, "charge": -0.09}, {"atoms": "Si2–O1", "group": "O", "length_ang": 1.618, "bond_order": 0.86, "charge": -1.0, "hydrogen_bonds_accepted": 2, "angle_from_the_leaving_atom": 42}, {"atoms": "Si2–O3", "group": "OH", "length_ang": 1.647, "bond_order": 0.77, "charge": -0.94, "hydrogen_bonds_accepted": 0, "angle_from_the_leaving_atom": 90}, {"atoms": "Si2–Ge4", "group": "GeH₃", "length_ang": 2.386, "bond_order": 0.89, "charge": 0.12, "angle_from_the_leaving_atom": 151}, {"atoms": "Si2–O7", "group": "OH", "length_ang": 1.671, "bond_order": 0.69, "charge": -0.91, "hydrogen_bonds_accepted": 1, "angle_from_the_leaving_atom": 87}], "other_changing_bonds": [{"atoms": "O1–H11", "length_ang": 1.285, "bond_order": 0.35}, {"atoms": "Ge5–H11", "length_ang": 1.814, "bond_order": 0.58}], "other_imaginary_modes_counted_as_real_per_cm": ["37i"]}, {"point": "the products' complex", "molecules": "GeSiH₅O₃⁻ + GeH₄ + 4 H₂O", "free_energy_at_25_C_kJ_per_mol": {"ωB97M-V": -104.9, "PBE0-D3(BJ)": -91.9, "r²SCAN-D4": -106.5, "LC-ωPBE-D3(BJ)": -93.5, "ωB97M-V in C-PCM": -113.2}, "energy_without_thermal_terms_by_ωB97M-V_kJ_per_mol": -169.7, "centre": "Si2", "centre's_charge": 1.57, "centre's_neighbours": [{"atoms": "Si2–Ge5", "group": "GeH₄, which leaves", "length_ang": 4.225, "bond_order": 0, "charge": 0.38}, {"atoms": "Si2–O1", "group": "OH", "length_ang": 1.659, "bond_order": 0.72, "charge": -0.95, "hydrogen_bonds_accepted": 0}, {"atoms": "Si2–O3", "group": "O", "length_ang": 1.593, "bond_order": 0.94, "charge": -1.07, "hydrogen_bonds_accepted": 2}, {"atoms": "Si2–Ge4", "group": "GeH₃", "length_ang": 2.402, "bond_order": 0.82, "charge": 0.05}, {"atoms": "Si2–O7", "group": "OH", "length_ang": 1.66, "bond_order": 0.71, "charge": -0.95, "hydrogen_bonds_accepted": 0}], "imaginary_modes_counted_as_real_per_cm": ["15i"]}], "barrier": {"at_25_C_kJ_per_mol": {"ωB97M-V": 56.5, "PBE0-D3(BJ)": 62.1, "r²SCAN-D4": 57.3, "LC-ωPBE-D3(BJ)": 61.2, "ωB97M-V in C-PCM": 50.1}, "range_over_the_methods_kJ_per_mol": 12.0, "that_range_as_percent_of_ωB97M-V's_barrier": 21, "by_ωB97M-V_it_runs": "from the reactants' complex to saddle 1", "its_parts_by_ωB97M-V_kJ_per_mol": {"energy_in_a_vacuum": 45.2, "the_continuum": 8.9, "zero_point_energy": -2.9, "thermal_enthalpy": -4.2, "minus_T_times_entropy": 9.6}, "the_same_rise_by_the_structures'_B3LYP-D4_kJ_per_mol": 70.4}, "rates": [{"celsius": 25, "barrier_by_ωB97M-V_kJ_per_mol": 56.5, "log10_of_the_rate_per_second_with_1_mol_per_L_of_etchant": {"ωB97M-V": 2.9, "PBE0-D3(BJ)": 1.9, "r²SCAN-D4": 2.8, "LC-ωPBE-D3(BJ)": 2.1, "ωB97M-V in C-PCM": 4.0}, "log10_of_the_dilute_rate_constant_from_the_separate_reactants_by_ωB97M-V_L_per_mol_s": 5.4}, {"celsius": 80, "barrier_by_ωB97M-V_kJ_per_mol": 57.8, "log10_of_the_rate_per_second_with_1_mol_per_L_of_etchant": {"ωB97M-V": 4.3, "PBE0-D3(BJ)": 3.5, "r²SCAN-D4": 4.2, "LC-ωPBE-D3(BJ)": 3.5, "ωB97M-V in C-PCM": 5.3}}], "net_reaction": {"about": "That bond's reaction with the neutral reagent, between separate molecules in the continuum with no explicit water, each at 1 mol/L but for water, which is pure. Against eight measured equilibria, ωB97M-V's net reactions are 28 kJ/mol (109%) too favourable for the four in which HF replaces a borate's OH, and 6 (47%) off on average for the rest.", "smiles": "O + O[Si](O)([GeH3])[GeH3] >> O[Si](O)(O)[GeH3] + [GeH4]", "free_energy_at_25_C_kJ_per_mol": {"ωB97M-V": -110.1, "PBE0-D3(BJ)": -94.5, "r²SCAN-D4": -108.8, "LC-ωPBE-D3(BJ)": -100.9, "CCSD(T)": -106.2, "ωB97M-V in C-PCM": -114.1}, "energy_without_thermal_terms_by_ωB97M-V_kJ_per_mol": -93.9}, "other_saddles_or_held_points": {"about": "These are the structures' own B3LYP-D4 energies, with no thermal terms, above the reactants' complex. None is on the paths above.", "list": [{"between": ["intermediate 2", "an intermediate with the bond broken and a new group on the centre"], "is_a_saddle": true, "energy_kJ_per_mol": 44.4, "changing_bonds_ang": ["O–H 1.43", "O–H 1.16", "O–H 1.06", "O–H 1.27"]}, {"between": ["intermediate 2", "an intermediate with the bond broken and a new group on the centre"], "is_a_saddle": true, "energy_kJ_per_mol": 60.5, "changing_bonds_ang": ["O–H 1.61", "O–H 1.17", "O–H 1.26"]}, {"between": ["an intermediate with the bond broken and a new group on the centre", "an intermediate with the bond broken and a new group on the centre"], "is_a_saddle": true, "energy_kJ_per_mol": 62.3, "changing_bonds_ang": ["O–H 1.22", "O–H 1.20"]}, {"between": ["the products' complex", "an intermediate with the bond broken and a new group on the centre"], "is_a_saddle": true, "energy_kJ_per_mol": 64.1, "changing_bonds_ang": ["Ge–H 2.22", "O–H 1.20", "O–H 1.21", "O–H 1.03"]}, {"between": ["the reactants' complex", "an intermediate with the bond broken and a new group on the centre"], "is_a_saddle": true, "energy_kJ_per_mol": 95.9, "changing_bonds_ang": ["Si–Ge 2.95", "Si–O 1.89"]}]}, "starts_in_the_search": 8693, "series": ["Si–GeH₃, with OH or GeH₃ on the centre, in which what changes is the number of GeH₃ groups on the centre", "Si(GeH₃)–GeH₃, with H or OH on the centre, in which what changes is the number of OH groups on the centre", "Si(GeH₃)–GeH₃, with OH or F on the centre, in which what changes is the number of F groups on the centre", "M(OH)₂ with two M′H₃ groups, one of which leaves, in which what changes is the elements M and M′", "Si(GeH₃)(OH)₂–GeH₃ with each etchant"], "structures_ang": {"the separate cluster": ["O -1.335 -1.035 1.150", "Si -0.541 0.064 0.185", "O -1.574 1.255 -0.349", "Ge 1.015 1.164 1.622", "Ge 0.428 -1.064 -1.697", "H -1.884 -1.717 0.731", "H -2.167 1.060 -1.092", "H 0.290 1.842 2.804", "H 2.030 0.153 2.190", "H 1.793 2.245 0.845", "H 1.190 -0.071 -2.600", "H 1.421 -2.152 -1.238", "H -0.665 -1.744 -2.552"], "the reactants' complex": ["O 0.747 -0.314 -0.554", "Si -0.174 1.000 -0.464", "O -1.734 0.755 -0.994", "Ge -0.279 1.806 1.813", "Ge 0.667 2.774 -1.853", "O -2.604 -1.751 -0.342", "O -1.663 -1.905 2.270", "O 0.986 -1.739 1.640", "O -0.285 -2.481 -1.688", "O 3.156 -0.143 -1.682", "H 0.939 -1.172 0.808", "H -2.141 -0.114 -0.732", "H -0.683 3.302 1.890", "H 1.079 1.694 2.551", "H -1.311 1.052 2.691", "H -0.188 4.063 -1.784", "H 2.103 3.181 -1.436", "H 0.743 2.372 -3.347", "H -2.331 -1.834 0.603", "H -1.882 -1.049 2.672", "H -0.687 -1.846 2.093", "H -1.855 -2.155 -0.840", "H 1.471 -1.202 2.284", "H 0.151 -1.671 -1.287", "H 0.184 -3.237 -1.305", "H 3.337 0.806 -1.754", "H 2.253 -0.192 -1.254"], "saddle 1": ["O 1.228 0.782 0.191", "Si -0.223 1.538 -0.017", "O -1.222 1.660 1.321", "Ge -1.258 1.299 -2.161", "Ge 0.546 3.837 -0.005", "O 1.855 -2.885 2.074", "O -0.313 -2.461 -1.625", "O -1.134 -0.726 0.091", "O 2.045 -1.722 -0.435", "O -0.535 -1.679 2.415", "H 1.390 -0.172 -0.035", "H -1.661 0.814 1.508", "H -0.563 0.225 -3.031", "H -2.751 0.904 -2.059", "H -1.215 2.614 -2.989", "H 1.523 4.148 -1.173", "H 1.305 4.268 1.282", "H -0.601 4.873 -0.163", "H 0.963 -2.476 2.251", "H -0.687 -1.762 -0.970", "H -0.379 -2.043 -2.496", "H -2.096 -0.697 -0.014", "H -0.787 -1.297 1.496", "H 1.276 -2.090 -0.935", "H 2.035 -2.202 0.427", "H 1.697 -3.840 2.061", "H -0.438 -0.908 2.992"], "intermediate 1": ["O 0.472 1.549 0.839", "Si 0.752 -0.186 0.676", "O 1.439 0.041 -0.870", "Ge 2.215 -0.224 2.611", "Ge 0.953 -2.754 0.496", "O -0.918 -0.474 0.827", "O -2.126 2.291 0.531", "O -2.249 -1.304 -1.434", "O 0.335 1.807 -2.645", "O -2.374 1.406 -2.122", "H 1.267 2.097 0.789", "H 1.726 -0.767 -1.321", "H 2.982 1.099 2.898", "H 1.406 -0.515 3.905", "H 3.295 -1.338 2.555", "H 2.359 -3.343 0.109", "H 0.688 -3.477 1.863", "H 0.004 -3.553 -0.468", "H -1.454 0.333 0.958", "H -2.288 2.035 -0.407", "H -1.146 2.227 0.624", "H -1.775 -1.122 -0.586", "H -3.076 -1.735 -1.174", "H 0.760 1.199 -1.990", "H 0.593 2.697 -2.360", "H -2.409 0.439 -1.941", "H -1.432 1.572 -2.360"], "saddle 2": ["O 0.498 1.753 0.852", "Si 0.723 0.039 0.768", "O 1.447 0.086 -0.759", "Ge 2.113 -0.241 2.692", "Ge 0.874 -2.795 0.572", "O -0.923 -0.292 0.846", "O -2.176 2.251 0.417", "O -2.064 -1.358 -1.424", "O 0.438 1.759 -2.696", "O -2.272 1.331 -2.212", "H 1.304 2.287 0.845", "H 1.692 -0.778 -1.120", "H 2.456 1.051 3.490", "H 1.447 -1.217 3.692", "H 3.462 -0.886 2.293", "H 0.920 -3.460 -0.872", "H 2.027 -3.648 1.249", "H -0.372 -3.583 1.154", "H -1.487 0.513 0.864", "H -2.275 1.997 -0.532", "H -1.209 2.380 0.528", "H -1.660 -1.097 -0.562", "H -2.877 -1.828 -1.190", "H 0.836 1.190 -1.993", "H 0.690 2.663 -2.454", "H -2.283 0.368 -2.007", "H -1.330 1.515 -2.439"], "intermediate 2": ["O -0.398 0.558 1.314", "Si 0.703 1.161 0.235", "O 2.236 0.710 0.572", "Ge 0.529 3.530 0.369", "Ge -0.319 -2.749 1.440", "O 2.970 -1.831 0.087", "O 0.352 0.602 -1.284", "O -2.211 0.977 -1.996", "O 1.088 -1.995 -1.927", "O -3.031 1.146 0.617", "H -0.432 -0.447 1.426", "H 2.529 -0.233 0.419", "H 1.494 4.219 -0.618", "H -0.904 3.983 0.017", "H 0.851 4.048 1.786", "H 1.158 -3.324 1.705", "H -1.058 -3.941 2.206", "H -0.446 -3.433 -0.009", "H 2.541 -2.372 0.775", "H 0.785 -1.072 -1.757", "H -0.583 0.744 -1.604", "H -2.351 1.838 -2.420", "H -2.620 1.062 -1.098", "H 2.388 -1.966 -0.702", "H 0.466 -2.547 -1.418", "H -3.600 0.411 0.893", "H -2.138 0.923 0.970"], "saddle 3": ["O -0.304 0.417 1.264", "Si 0.708 1.106 0.207", "O 2.295 0.735 0.444", "Ge 0.516 3.481 0.340", "Ge -0.390 -2.678 1.407", "O 3.010 -1.859 0.025", "O 0.365 0.606 -1.351", "O -2.277 0.855 -1.938", "O 1.099 -1.984 -1.949", "O -2.905 0.801 0.720", "H -0.340 -0.865 1.341", "H 2.583 -0.210 0.337", "H 1.443 4.224 -0.652", "H -0.929 3.931 0.020", "H 0.845 4.022 1.751", "H -1.409 -3.430 2.343", "H -0.688 -3.403 0.037", "H 0.949 -3.407 1.808", "H 2.672 -2.400 0.757", "H 0.796 -1.057 -1.786", "H -0.587 0.698 -1.625", "H -2.471 1.728 -2.313", "H -2.618 0.893 -1.008", "H 2.362 -2.010 -0.709", "H 0.405 -2.537 -1.554", "H -3.177 1.654 1.090", "H -1.951 0.690 0.993"], "the products' complex": ["O 0.039 2.006 1.037", "Si -0.340 1.150 -0.332", "O -0.557 -0.413 -0.106", "Ge -2.331 2.106 -1.277", "Ge 2.657 -1.398 1.210", "O -1.192 1.090 3.313", "O 0.930 1.535 -1.329", "O 1.155 -0.169 -3.476", "O -1.137 -1.395 2.226", "O 0.299 -2.158 -1.832", "H -0.436 1.742 1.864", "H -1.220 0.143 3.013", "H -2.245 3.632 -1.545", "H -3.578 1.916 -0.372", "H -2.714 1.469 -2.639", "H 1.659 -2.567 1.250", "H 4.006 -1.871 1.788", "H 2.126 -0.231 2.057", "H -2.120 1.358 3.394", "H 1.016 0.984 -2.145", "H 2.865 -0.941 -0.243", "H 0.850 -0.966 -2.966", "H 0.473 -0.024 -4.149", "H -0.347 -1.878 2.515", "H -0.898 -1.036 1.307", "H -0.030 -1.499 -1.133", "H 1.069 -2.585 -1.428"]}, "run_times": ["search by a learned potential (OrbMol-v2) plus a model of solvation (27 atoms): 672 s on 32 vCPUs (AMD EPYC).", "convergence of saddles, with the descents to their ends, by B3LYP-D4 in C-PCM water, in PySCF, 9 runs (27 atoms): 387 to 2,986 s each on 8 vCPUs (AMD EPYC, Intel Xeon).", "relaxation of the lowest candidates by B3LYP-D4 in C-PCM water, in PySCF, 4 runs (27 atoms): 494 to 903 s each on 8 vCPUs (AMD EPYC, Intel Xeon).", "vibrations by B3LYP-D4 in C-PCM water, in PySCF, 7 runs (27 atoms): 585 to 812 s each on 32 vCPUs (AMD EPYC, Intel Xeon).", "def2-TZVPD single points in PySCF, in four functionals in SMD water, and in ωB97M-V also in C-PCM and a vacuum, 15 runs (3 to 27 atoms): 18 to 1,322 s each on 4 vCPUs (AMD EPYC).", "search by a learned potential (OrbMol-v2) plus a model of solvation, 3 runs (11 to 14 atoms): 26 to 384 s each on 16 vCPUs (AMD EPYC, Intel Xeon).", "relaxation of the lowest candidates by B3LYP-D4 in C-PCM water, in PySCF, 5 runs (3 to 14 atoms): 17 to 197 s each on 4 vCPUs (AMD EPYC).", "vibrations by B3LYP-D4 in C-PCM water, in PySCF (13 atoms): 135 s on 16 vCPUs (AMD EPYC).", "search by a learned potential (OrbMol-v2) plus a model of solvation, with no result as it stopped with an error: 64 s on 16 vCPUs (AMD EPYC).", "vibrations by B3LYP-D4 in C-PCM water, in PySCF, 4 runs (3 to 14 atoms): 7 to 258 s each on 4 vCPUs (AMD EPYC, Intel Xeon).", "search by a learned potential (OrbMol-v2) plus a model of solvation, 2 runs (3 to 5 atoms): 10 to 15 s each on 4 vCPUs (AMD EPYC)."]}